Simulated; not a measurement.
{"material": "amorphous SiO₂/largely crystalline HfO₂ with an oxide layer of 75% Al and 25% Pb", "family": "dipole layers between amorphous silica and largely crystalline hafnia", "design": {"dopant": "Pb", "codopant": "Al", "share": 75}, "added_cations_1e14_per_cm2": {"Al": 5.44, "Pb": 1.81}, "method": "Learned potentials made this structure. NEP89 quenched the two films, and PET-MAD relaxed them, and then, with every mass set to 25 u, melted the middle of the stack at 5000 K, held it at 3200 K for 4.5 ps, cooled it to 1400 K in 9 ps and then to 100 K, and relaxed it. r²SCAN at 500 eV (PAW, Γ point, dipole correction) then relaxed it for up to 12 steps, towards 0.12 eV/Å. Atoms tagged 0 stayed where the potentials put them, and those tagged 2 moved as one body. The undoped stacks' and crystalline oxides' values were calculated beforehand in the DFT code, with the same PAW files. A threshold shift is the vacuum step of a blank, which is the same stack with a layer of HfO₂, less this stack's.", "check_against_measurements": "This method missed its check: for six elements, differences between mean shifts were 0.32 V off, where 0.25 was allowed and predicting no change gives 0.44. That supports a large change's direction, and not its size. The other quantities are unchecked. Measured with Al alone, in other stacks: +40 mV for each 10¹⁴/cm² (Suarez-Segovia et al., IEEE Electron Device Letters), and +0.12 V for 0.56 nm of its oxide (Zheng et al., IEEE Transactions on Electron Devices, 2022). No measured shift was compared for Pb.", "limits": "There is no silicon channel, gate metal or fixed charge, and the layer was put at the interface by hand. The potentials have no explicit long-range electrostatics. PET-MAD's energies favour large dipoles more than r²SCAN's do, so it probably exaggerates differences between layers. The slab's free faces can set its gap. The melt's height is fixed by an assumed volume for each oxide, which the added thickness mostly repeats.", "note": "This is one small glass. Its step scatters from glass to glass by 0.6 to 1.2 V, depending on the layer, so only the mean of many is a prediction. A state's shares are as the DFT code divides it among the atoms, and another division would give other shares.", "zero_of_the_shifts": "The blank only adds HfO₂ to HfO₂, which should shift nothing, yet its vacuum step lies 0.26 ± 0.05 V from that of the stack with no layer, for an unknown cause. So the zero of these shifts is unsure by about that much, and those from the blank were mostly more negative than the measured ones. This layer's mean shift is negative from the blank and positive from the stack with no layer, so the calculation doesn't show which way it moves a threshold.", "threshold_shift_of_all_cells_V": {"mean": -0.208, "standard_error": 0.081, "cells": 128, "mean_from_the_stack_with_no_layer": 0.057}, "r2SCAN": {"vacuum_step_hafnia_less_silica_eV": -2.141, "slab_gap_eV": 3.967, "highest_filled_state_shares": {"O": 0.94, "Si": 0.04, "Hf": 0.0, "Pb": 0.02, "Al": 0.0}, "lowest_empty_state_shares": {"O": 0.39, "Si": 0.0, "Hf": 0.6, "Pb": 0.0, "Al": 0.0}, "threshold_shift_V": 0.996, "largest_force_left_eV_per_angstrom": 0.11, "dopants": {"Al": {"effective_coordination_number": 4.22, "oxygen_bond_angstrom": 1.796, "share_of_its_oxygens_on_Si": 0.5, "share_of_its_oxygens_on_Hf": 0.64}, "Pb": {"effective_coordination_number": 2.48, "oxygen_bond_angstrom": 2.182, "share_of_its_oxygens_on_Si": 0.8, "share_of_its_oxygens_on_Hf": 0.6}}, "Si_O_Si_bridges": 38, "oxygens_on_one_Si": 20, "O_O_bonds": 0}, "structure_from_the_learned_potentials": {"cell_angstrom": [10.5, 10.5, 29.0], "elements": "O O O O O O O O O Si O O Si Si O Si Si Si O O O O O O O Si O O O O O Si O O O O O O O O O O Si Si Si O Si O O O Si O O O Si Si O O Si Si Si O Si O Si Si O O Si O Si Si O Hf O O Hf Hf Hf O O Hf Hf O O O O Hf O O O O Hf Hf Hf Hf Hf O O O O Hf Hf O O O Hf O Hf O O O Hf Hf O O Hf O O Hf O Hf O O O Hf Hf O O O O O O Hf O O O O O O O O O O Pb O O O O O O O Al Pb O Al O Al O Al O Al Al", "tags": "0110111011010100010100100010011100100001110011011111110100010000010011112111221212211112112211111122211222221222112122222212122111112212221211111111111111111111111", "positions_angstrom": [[2.528, 2.356, 7.94], [3.442, 9.782, 12.969], [9.695, 0.237, 10.681], [9.384, 2.866, 5.667], [5.14, 1.469, 13.502], [5.244, 4.348, 9.806], [1.819, 5.028, 18.119], [5.701, 1.542, 8.325], [5.153, 3.849, 12.43], [2.44, 8.657, 9.639], [9.777, 0.232, 5.936], [2.179, 8.152, 11.194], [1.121, 2.605, 8.714], [0.794, 0.444, 10.622], [4.651, 5.591, 5.397], [5.046, 5.304, 8.551], [5.757, 1.38, 6.712], [8.721, 0.205, 9.41], [10.267, 6.33, 7.752], [1.201, 10.462, 12.101], [6.161, 8.542, 8.054], [0.676, 4.146, 8.557], [6.433, 8.357, 13.519], [8.3, 8.687, 6.385], [2.06, 7.514, 8.538], [2.782, 2.344, 6.321], [6.215, 1.88, 11.044], [6.246, 7.569, 5.611], [6.214, 5.723, 7.519], [8.209, 1.765, 9.118], [1.519, 9.991, 9.514], [2.062, 9.125, 12.514], [2.756, 3.814, 5.633], [6.211, 10.37, 6.238], [7.175, 10.282, 9.777], [10.495, 1.789, 7.872], [9.468, 9.701, 8.391], [2.093, 6.323, 6.228], [4.251, 1.66, 6.099], [3.975, 9.143, 9.432], [1.135, 1.981, 10.209], [6.03, 8.259, 10.862], [6.706, 8.83, 6.557], [8.045, 3.649, 6.253], [6.323, 7.392, 12.199], [8.407, 3.94, 15.637], [3.29, 5.213, 6.216], [7.63, 6.516, 12.072], [2.71, 4.698, 11.548], [4.703, 6.706, 9.35], [5.966, 2.487, 12.519], [3.304, 4.56, 14.052], [7.37, 8.409, 16.104], [0.011, 8.843, 16.157], [1.117, 7.121, 7.266], [7.063, 3.769, 14.75], [1.428, 1.684, 5.672], [7.371, 4.934, 5.425], [9.78, 4.975, 8.518], [2.368, 3.84, 12.878], [6.162, 5.963, 5.914], [6.855, 2.518, 6.276], [9.676, 9.382, 6.82], [8.59, 4.231, 7.693], [10.389, 1.69, 6.24], [5.317, 8.216, 9.41], [3.717, 4.89, 7.746], [0.492, 8.458, 6.575], [6.586, 9.171, 14.894], [9.236, 5.288, 9.974], [6.677, 1.355, 9.594], [1.194, 8.18, 15.319], [3.663, 9.029, 23.603], [5.347, 1.089, 15.762], [3.984, 0.81, 17.474], [3.323, 2.644, 19.427], [1.914, 2.629, 23.173], [1.915, 7.878, 23.17], [1.981, 4.75, 15.697], [7.166, 6.588, 23.539], [3.511, 3.824, 16.553], [3.663, 5.214, 22.072], [5.414, 7.877, 23.171], [1.362, 0.16, 17.728], [7.572, 7.875, 19.276], [6.333, 0.572, 17.536], [9.09, 5.09, 18.018], [0.168, 10.464, 22.072], [0.288, 2.56, 19.178], [4.171, 6.54, 15.383], [0.162, 3.779, 23.596], [5.413, 9.344, 21.783], [1.895, 1.23, 19.476], [5.192, 1.183, 19.214], [3.975, 4.187, 18.366], [7.227, 9.329, 17.86], [7.289, 4.019, 17.608], [5.714, 3.073, 18.665], [0.165, 6.59, 23.539], [3.666, 1.339, 23.545], [1.915, 4.093, 21.781], [5.724, 6.742, 19.452], [4.112, 7.951, 16.647], [8.917, 9.348, 21.779], [1.916, 1.366, 21.591], [8.918, 6.619, 21.585], [8.914, 2.627, 23.166], [0.165, 9.031, 23.597], [9.033, 1.191, 19.465], [7.162, 3.777, 23.592], [5.411, 1.365, 21.585], [7.166, 1.338, 23.536], [9.024, 6.492, 19.471], [1.841, 6.607, 19.391], [5.414, 6.616, 21.587], [8.305, 2.556, 18.285], [5.413, 2.628, 23.166], [8.914, 4.096, 21.778], [8.92, 1.368, 21.583], [0.164, 5.213, 22.071], [1.917, 6.615, 21.588], [7.165, 10.461, 22.07], [9.073, 10.168, 18.075], [3.664, 3.78, 23.599], [0.109, 7.805, 18.887], [7.163, 5.213, 22.071], [3.664, 10.462, 22.076], [0.182, 5.352, 19.98], [5.621, 5.518, 17.878], [4.971, 6.386, 12.408], [1.36, 6.623, 15.655], [3.605, 0.102, 19.988], [1.917, 9.342, 21.779], [8.916, 7.88, 23.167], [7.11, 0.306, 19.898], [3.664, 6.588, 23.543], [0.165, 1.338, 23.542], [5.412, 4.094, 21.776], [3.781, 5.703, 19.874], [7.165, 9.029, 23.596], [0.533, 3.582, 16.532], [3.206, 1.1, 15.139], [0.214, 0.09, 20.017], [7.02, 0.222, 14.883], [10.026, 2.48, 14.917], [6.364, 5.168, 14.555], [0.992, 4.033, 13.833], [6.208, 2.952, 15.936], [2.843, 7.69, 18.168], [7.313, 2.869, 13.407], [5.389, 8.345, 18.233], [7.233, 5.408, 19.932], [3.434, 0.974, 13.395], [9.713, 6.151, 11.833], [2.529, 9.041, 15.875], [2.636, 0.216, 16.522], [1.223, 8.375, 13.696], [0.188, 4.104, 18.26], [2.583, 2.273, 12.666], [0.117, 9.326, 17.852], [5.069, 9.424, 15.567], [4.455, 4.945, 11.26], [4.769, 5.564, 14.045]]}, "structure_after_r2SCAN": {"cell_angstrom": [10.5, 10.5, 29.0], "elements": "O O O O O O O O O Si O O Si Si O Si Si Si O O O O O O O Si O O O O O Si O O O O O O O O O O Si Si Si O Si O O O Si O O O Si Si O O Si Si Si O Si O Si Si O O Si O Si Si O Hf O O Hf Hf Hf O O Hf Hf O O O O Hf O O O O Hf Hf Hf Hf Hf O O O O Hf Hf O O O Hf O Hf O O O Hf Hf O O Hf O O Hf O Hf O O O Hf Hf O O O O O O Hf O O O O O O O O O O Pb O O O O O O O Al Pb O Al O Al O Al O Al Al", "tags": "0110111011010100010100100010011100100001110011011111110100010000010011112111221212211112112211111122211222221222112122222212122111112212221211111111111111111111111", "positions_angstrom": [[2.528, 2.356, 7.94], [3.708, 9.81, 12.759], [9.753, 0.258, 10.69], [9.384, 2.866, 5.667], [5.604, 1.568, 13.455], [5.388, 4.32, 9.743], [2.67, 4.812, 17.927], [5.701, 1.542, 8.325], [5.717, 4.015, 12.393], [2.458, 8.668, 9.607], [9.777, 0.232, 5.936], [2.273, 8.16, 11.161], [1.121, 2.605, 8.714], [0.857, 0.451, 10.638], [4.651, 5.591, 5.397], [5.046, 5.304, 8.551], [5.757, 1.38, 6.712], [8.776, 0.223, 9.415], [10.267, 6.33, 7.752], [1.321, 10.452, 12.103], [6.161, 8.542, 8.054], [0.676, 4.146, 8.557], [6.849, 8.464, 13.344], [8.3, 8.687, 6.385], [2.06, 7.514, 8.538], [2.782, 2.344, 6.321], [6.377, 1.966, 10.968], [6.246, 7.569, 5.611], [6.214, 5.723, 7.519], [8.275, 1.765, 9.037], [1.541, 10.003, 9.503], [2.279, 9.161, 12.464], [2.756, 3.814, 5.633], [6.211, 10.37, 6.238], [7.23, 10.314, 9.781], [10.495, 1.789, 7.872], [9.468, 9.701, 8.391], [2.093, 6.323, 6.228], [4.251, 1.66, 6.099], [3.985, 9.14, 9.353], [1.163, 1.997, 10.222], [6.048, 8.35, 10.819], [6.706, 8.83, 6.557], [8.045, 3.649, 6.253], [6.568, 7.489, 12.08], [9.144, 3.839, 15.45], [3.29, 5.213, 6.216], [7.872, 6.66, 11.778], [3.103, 4.72, 11.572], [4.747, 6.676, 9.434], [6.413, 2.57, 12.446], [3.896, 4.363, 13.992], [8.043, 8.417, 15.813], [0.704, 8.478, 16.298], [1.117, 7.121, 7.266], [7.759, 3.686, 14.619], [1.428, 1.684, 5.672], [7.371, 4.934, 5.425], [9.78, 4.975, 8.518], [2.848, 3.764, 12.836], [6.162, 5.963, 5.914], [6.855, 2.518, 6.276], [9.676, 9.382, 6.82], [8.59, 4.231, 7.693], [10.389, 1.69, 6.24], [5.321, 8.219, 9.394], [3.717, 4.89, 7.746], [0.492, 8.458, 6.575], [7.142, 9.212, 14.719], [9.284, 5.228, 9.998], [6.754, 1.377, 9.528], [1.81, 7.962, 15.284], [4.542, 8.711, 23.414], [5.909, 1.083, 15.662], [4.608, 0.662, 17.38], [4.21, 2.413, 19.352], [2.793, 2.31, 22.983], [2.793, 7.559, 22.981], [2.713, 4.528, 15.673], [8.044, 6.27, 23.35], [4.302, 3.48, 16.418], [4.542, 4.895, 21.883], [6.293, 7.558, 22.982], [2.092, -0.053, 17.574], [8.42, 7.567, 18.972], [7.009, 0.339, 17.371], [9.954, 4.837, 17.863], [1.046, 10.146, 21.882], [1.15, 2.287, 19.091], [4.861, 6.26, 15.382], [1.04, 3.461, 23.407], [6.291, 9.026, 21.594], [2.802, 0.972, 19.26], [6.032, 0.946, 19.092], [4.841, 3.911, 18.195], [7.991, 9.134, 17.655], [8.146, 3.789, 17.465], [6.57, 2.812, 18.511], [1.044, 6.271, 23.35], [4.544, 1.021, 23.356], [2.793, 3.774, 21.592], [6.588, 6.467, 19.244], [4.821, 7.789, 16.495], [9.795, 9.029, 21.59], [2.795, 1.048, 21.402], [9.796, 6.3, 21.395], [9.793, 2.308, 22.976], [1.044, 8.713, 23.407], [9.898, 0.947, 19.283], [8.04, 3.459, 23.403], [6.289, 1.046, 21.396], [8.044, 1.019, 23.346], [9.877, 6.235, 19.3], [2.694, 6.356, 19.24], [6.293, 6.297, 21.398], [9.166, 2.286, 18.077], [6.291, 2.309, 22.977], [9.792, 3.778, 21.588], [9.798, 1.05, 21.394], [1.042, 4.894, 21.881], [2.795, 6.296, 21.398], [8.043, 10.143, 21.881], [9.84, 9.924, 17.959], [4.543, 3.462, 23.409], [0.954, 7.548, 18.908], [8.042, 4.895, 21.881], [4.543, 10.144, 21.887], [1.049, 5.028, 19.791], [6.484, 5.231, 17.708], [5.31, 6.428, 12.421], [2.073, 6.392, 15.461], [4.468, -0.195, 19.819], [2.796, 9.023, 21.59], [9.794, 7.561, 22.978], [7.951, 0.041, 19.716], [4.542, 6.27, 23.353], [1.043, 1.02, 23.353], [6.29, 3.776, 21.587], [4.641, 5.449, 19.677], [8.043, 8.711, 23.406], [1.31, 3.289, 16.48], [3.761, 0.973, 15.022], [1.089, -0.251, 19.797], [7.523, 0.267, 14.688], [10.733, 2.276, 14.844], [7.048, 5.08, 14.429], [1.544, 3.899, 13.855], [6.973, 2.841, 15.825], [3.6, 7.538, 18.047], [7.852, 2.836, 13.221], [6.193, 8.066, 18.031], [8.096, 5.116, 19.753], [3.934, 0.948, 13.276], [9.887, 6.061, 11.816], [3.19, 8.82, 15.718], [3.318, -0.008, 16.355], [1.6, 8.369, 13.711], [1.024, 3.842, 18.186], [3.07, 2.214, 12.512], [0.921, 9.107, 17.937], [5.659, 9.375, 15.478], [4.804, 5.033, 11.228], [5.401, 5.353, 13.926]]}, "run_times": ["melt and quench of 2 cells with the learned potential PET-MAD, 64 runs (163 atoms): 2,264 to 5,360 s each on 4 vCPUs (AMD EPYC, Intel Xeon).", "r²SCAN relaxation, 128 runs (163 atoms): 98 to 851 s each on 16 vCPUs (AMD EPYC, Intel Xeon).", "HSE06 single point, 4 runs (163 atoms): 408 to 839 s each on 16 vCPUs (AMD EPYC, Intel Xeon)."]}